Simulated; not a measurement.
{"property": "segregation of a dopant, solute or vacancy to a planar fault", "host": "Hf", "host_structure": "hcp", "fault": "I2 stacking fault on (0 0 0 1)", "guest": "Se on a site of Hf", "series": ["Guests on sites of Hf at the I2 stacking fault on (0 0 0 1) in hcp Hf"], "definition": "A segregation energy is that of the cell with the guest at a site, less that with it at the reference, 11.4 Å from the fault's middle. A negative one means that the fault binds the guest.", "method": "r²SCAN, with plane waves and PAW, in a fixed periodic cell of 120 sites, in which the faults lie 25 Å apart and the guest 11.1 Å from its images. The learned potential PET-MAD, which knows no charge, relaxed 12 starts, with the guest or its neighbours pushed off each site. r²SCAN relaxed every atom, from each ideal site and from a form off it, keeping each start's symmetry. The plane waves faded out smoothly about a cutoff of 450 eV, with Gaussian smearing of 0.2 eV, and energies are taken to zero width. It was relaxed on 3×3×1 k-points, and its energy is on 6×6×2. The DFT code's search for lower electronic states ran on each final structure, on the coarser mesh, and included magnetic ones. PBEsol and RPBE repeated the main sites as single points on r²SCAN's structures, at 300 and 300 eV. The structures were scaled by 0.989 for PBEsol and 1.012 for RPBE, which brings the pure host to that functional's own volume. There is no spin–orbit coupling, and no vibration or temperature. Neighbours are listed out to 3.81 Å, or to 1.22 times the nearest one's distance if that is more.", "known_errors": "No segregation energy has been checked directly. The changes that they imply in an intrinsic fault's energy missed their check against four measured alloys of Cu and Ag, with 5 to 10% of solute: all fell, as measured, but the median error was 75% (8 mJ/m²), and the three of Cu fell too far. Wider or longer cells, or denser k-meshes, moved the energies of ten substitutional solutes in nonmagnetic elemental metals by 0.005 eV (5%) on average, and at most by 0.02. Larger cells weren't tried in compounds. A search with three times the starts and no symmetry changed one of 13 cases drawn at random, none of them an interstitial, by over 0.01 eV. That was Ni in TiN, by 0.06, which can leave its site in several directions. A metal's expansion is an estimate, corrected by the finer mesh's stress and a guessed stiffness, and can differ by 0.05 Å from its relaxed structure's.", "doubts": ["Some of these results are doubtful; see the notes after them."], "segregation_energy_on_the_site_nearest_the_fault's_middle_eV": {"r2SCAN": -0.576, "PBEsol": -0.53, "RPBE": -0.515}, "agreement": "The methods agree on the sign. They span 0.061, or 11% of their mean size.", "sites": [{"height_ang": -1.28, "segregation_energy_eV": {"r2SCAN": -0.576, "PBEsol": -0.53, "RPBE": -0.515}, "r2SCAN": {"without_the_guest": {"stacking": "cubic", "neighbours_ang": "3 Hf at 3.144, 3 Hf at 3.160, 6 Hf at 3.199"}, "neighbours_ang": "3 Hf at 3.039, 2 Hf at 3.189, 4 Hf at 3.200, 2 Hf at 3.260, 1 Hf at 3.266", "move_off_the_site_ang": 0.15, "segregation_on_the_coarser_mesh_eV": -0.552}}, {"height_ang": -3.83, "segregation_energy_eV": {"r2SCAN": -0.342, "PBEsol": -0.282, "RPBE": -0.294}, "r2SCAN": {"without_the_guest": {"stacking": "hexagonal", "neighbours_ang": "3 Hf at 3.137, 3 Hf at 3.144, 6 Hf at 3.199"}, "neighbours_ang": "3 Hf at 3.032, 2 Hf at 3.203, 2 Hf at 3.209, 2 Hf at 3.214, 3 Hf at 3.224", "move_off_the_site_ang": 0.13, "segregation_on_the_coarser_mesh_eV": -0.328}}, {"height_ang": -8.88, "segregation_energy_eV": {"r2SCAN": 0.019}, "r2SCAN": {"without_the_guest": {"stacking": "hexagonal", "neighbours_ang": "3 Hf at 3.123, 3 Hf at 3.130, 6 Hf at 3.199"}, "neighbours_ang": "3 Hf at 3.111, 3 Hf at 3.118, 6 Hf at 3.176", "move_off_the_site_ang": 0.0, "segregation_on_the_coarser_mesh_eV": 0.014}}, {"height_ang": -11.41, "role": "the reference", "stands_at_eV": 0.0, "r2SCAN": {"without_the_guest": {"stacking": "hexagonal", "neighbours_ang": "3 Hf at 3.125, 3 Hf at 3.130, 6 Hf at 3.199"}, "neighbours_ang": "4 Hf at 3.113, 2 Hf at 3.117, 6 Hf at 3.175", "move_off_the_site_ang": 0.0}}], "change_in_the_fault's_energy_for_each_percent_of_those_sites_mJ_per_m2": {"about": "It's an estimate for dilute guests spread at random, with no segregation. One part sums the energies on the 4 atomic planes of Hf nearest the fault, and is uncertain by about 1.4, from the reference alone. The other is from the fault's own stress, as each per cent changes the lattice by −0.106%, taken as alike along all axes.", "r2SCAN": -34.3, "its_parts": {"from_the_sites": -33.2, "from_the_lattice": -1.1}}, "relaxation_volume_at_the_reference_from_the_cell's_pressure_r2SCAN_ang3": -7.2, "clean_fault_r2SCAN": {"energy_mJ_per_m2": 346, "expansion_along_the_normal_ang": 0.1, "volume_for_each_site_ang3": 22.45}, "perfect_crystal_r2SCAN": {"space_group": "P6_3/mmc (194)", "unstrained_cell_to_which_the_indices_refer": {"a_ang": 3.198, "b_ang": 3.198, "c_ang": 5.047, "alpha": 90.0, "beta": 90.0, "gamma": 120.0}, "bulk_modulus_at_fixed_shape_and_sites_GPa": 110}, "structures_r2SCAN": {"about": "The atoms are those nearest the guest, in Å from it, with z along the fault's normal.", "cell_ang": [[9.596, -5.54, 0.0], [0.0, 11.08, 0.0], [-1.599, -0.923, 25.337]], "at_a_height_of_-1.28_ang": ["Se 0.000 0.000 0.000", "Hf 1.597 0.924 2.414", "Hf -0.003 -1.847 2.412", "Hf -1.603 0.923 2.412", "Hf 3.185 0.003 -0.155", "Hf 1.594 2.760 -0.155", "Hf 1.584 -2.773 -0.157", "Hf -1.597 -2.769 -0.157", "Hf -1.611 2.762 -0.158", "Hf -3.199 0.005 -0.157", "Hf 1.582 -0.919 -2.697", "Hf -0.007 1.833 -2.698", "Hf -1.595 -0.918 -2.698", "Hf 3.250 -1.878 2.443", "Hf -0.003 3.756 2.443", "Hf -3.257 -1.878 2.443", "Hf 3.214 1.858 -2.715", "Hf -0.006 -3.718 -2.715", "Hf -3.224 1.857 -2.715", "Hf -0.006 -0.002 -5.173", "Hf 1.592 -0.924 4.930", "Hf -0.006 1.845 4.929", "Hf -1.603 -0.924 4.929", "Hf 1.600 -4.585 2.409", "Hf -1.607 -4.584 2.409", "Hf -3.172 3.681 2.409", "Hf -4.775 0.903 2.408", "Hf 4.783 2.763 -0.149", "Hf 4.799 -2.776 -0.149", "Hf -0.007 5.547 -0.149"], "at_the_reference": ["Se 0.000 0.000 0.000", "Hf 1.584 -0.912 -2.519", "Hf -1.583 -0.913 -2.519", "Hf 0.000 1.829 -2.519", "Hf 1.584 -0.915 2.522", "Hf -0.001 1.831 2.522", "Hf -1.587 -0.914 2.524", "Hf 3.174 0.038 -0.002", "Hf -1.556 -2.767 -0.002", "Hf 1.618 2.732 -0.002", "Hf 1.555 -2.769 -0.003", "Hf -3.176 0.038 -0.002", "Hf -1.621 2.733 -0.003", "Hf -0.001 -3.726 -2.538", "Hf 0.000 -3.727 2.541", "Hf -3.228 1.865 -2.538", "Hf 3.229 1.865 -2.538", "Hf 3.228 1.865 2.541", "Hf -3.229 1.865 2.540", "Hf -0.001 0.001 5.001", "Hf -0.002 0.000 -5.009", "Hf 3.164 -3.676 -2.513", "Hf 4.767 -0.900 -2.512", "Hf 3.165 -3.677 2.515", "Hf -1.603 4.580 -2.513", "Hf 1.603 4.580 -2.512", "Hf -3.165 -3.677 2.515", "Hf -4.768 -0.901 2.515", "Hf -1.603 4.581 2.515", "Hf 4.785 -2.763 -0.004"]}, "notes_on_the_results": {"doubts": ["The lowest form found isn't the same at every site, so a lower one may have been missed at some."]}, "run_times": ["r²SCAN relaxation of the perfect crystal, in the DFT code (2 atoms): 20 s on 8 vCPUs (AMD EPYC).", "r²SCAN relaxation of a fault, with single points of it and of the perfect crystal, in the DFT code (10 atoms): 717 s on 16 vCPUs (Intel Xeon).", "a search of a guest's sites and forms on the learned potential PET-MAD (120 atoms): 41 s on 16 vCPUs (AMD EPYC).", "r²SCAN runs of the wide cell without a guest, in the DFT code, 2 runs (120 atoms): 327 to 1,050 s each on 16 vCPUs (AMD EPYC, Intel Xeon).", "r²SCAN relaxation and single point of a guest at one site, in the DFT code, 6 runs (120 atoms): 73 to 98 s each on one H100.", "r²SCAN relaxation and single point of a guest at one site, in the DFT code, 2 runs (120 atoms): 1,775 to 2,743 s each on 32 vCPUs (AMD EPYC, AMD EPYC 9755).", "PBEsol search for the perfect crystal's volume, in the DFT code (2 atoms): 12 s on 8 vCPUs (Intel Xeon).", "PBEsol single points on r²SCAN's structures, in the DFT code, 2 runs (120 atoms): 37 to 38 s each on one H100.", "PBEsol single points on r²SCAN's structures, in the DFT code (120 atoms): 3,624 s on 16 vCPUs (Intel Xeon).", "RPBE search for the perfect crystal's volume, in the DFT code (2 atoms): 15 s on 8 vCPUs (Intel Xeon).", "RPBE single points on r²SCAN's structures, in the DFT code, 2 runs (120 atoms): 39 to 40 s each on one H100.", "RPBE single points on r²SCAN's structures, in the DFT code (120 atoms): 1,625 s on 16 vCPUs (AMD EPYC 9755)."]}